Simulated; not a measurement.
{"formula": "Zr3Co2In7", "space_group": "Cmmm", "property": "magnetic ground state among collinear orders", "method": {"name": "r²SCAN", "program": "dft", "known_error": "On metals of V to Ni other than oxides and halides in our tests, it told rightly whether a magnet has a net moment or is an antiferromagnet in 82 of 96, made strong magnets' net moments 14% too large on average, and gave moments to 13 of 22 that have no magnetic order. Its competing phases and elements may have used any of our builds. Put on one zero, their energies agreed within 0.13 meV per atom in nine of ten, but about one magnetic run in fifty ended in another state."}, "notes": ["The moments are spins alone, and a site's is that within a sphere whose radius is about 0.4 of its atom's shortest bond.", "r²SCAN puts the magnetic metals Cr, Fe and Co too low in energy beside many of their compounds, so one that has been made can seem unstable, most of all where that element is among its competing phases.", "Plain r²SCAN's moments in the antiferromagnetic metals that we tested were about right where the measured ones are large, but 1 to 2 μB too high where those are about 2 μB or less. Plain r²SCAN also gives moments, small or large, to many metals that have no magnetic order."], "caution": "Some of these results are doubtful; see the notes after them.", "structure": {"cell": {"a": 4.402, "b": 26.321, "c": 4.326}, "sites": [["Zr", "2a", 0, 0, 0], ["Zr", "4j", 0, 0.2015, 0.5], ["Co", "4i", 0, 0.1417, 0], ["In", "2c", 0.5, 0, 0.5], ["In", "4i", 0, 0.2947, 0], ["In", "4i", 0, 0.41, 0], ["In", "4j", 0, 0.0867, 0.5]], "relaxed_in": "r²SCAN", "starting_structure": "a calculated one from the Alexandria database"}, "values": {"magnetic_order": "antiferromagnetic", "kind_of_order_is_decided_in_this_method": true, "net_moment_μB_per_formula_unit": 0.0, "site_moments_μB": {"Co": [0.86, -0.86]}, "list_of_orders": [{"order": "the ground state's order (spins opposed in all of the Co–Co pairs at 4.33 Å, none at 4.39 Å, none at 6.08 Å and all at 7.48 Å)", "energy_meV_per_magnetic_atom": -7.1}, {"order": "spins opposed in all of the Co–Co pairs at 4.33 Å, none at 4.39 Å, all at 6.08 Å and all at 7.48 Å", "energy_meV_per_magnetic_atom": -1.5}, {"order": "spins opposed in all of the Co–Co pairs at 4.33 Å, none at 4.39 Å, none at 6.08 Å and none at 7.48 Å", "energy_meV_per_magnetic_atom": -1.2}, {"order": "parallel spins (0.7 μB on Co)", "energy_meV_per_magnetic_atom": 0}]}, "ground_state": {"method": "r²SCAN", "program": "dft", "energy_above_hull_meV_per_atom": 122}, "notes_on_the_results": {"notes": ["By their coarse meshes of k-points, the list's energies can be several meV off.", "Spins are opposed in all of the Co–Co pairs at 4.33 Å and in none at 4.40 Å.", "This is the lowest state found from 13 collinear starts. The list's distances and energies, per Co, are from rougher runs with fewer k-points, on the structure relaxed from parallel spins. With the two compared states relaxed and with the full k-points, this state lies 10.6 meV per Co below parallel spins. The list leaves out further states, from +2.2 up."]}}